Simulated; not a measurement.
{"formula": "NiScAlO4", "space_group": "Imma", "property": "effective masses", "method": {"name": "r²SCAN+U without spin–orbit coupling or phonons, as the bare bands' conductivity masses, averaged over each edge's carriers at 300 K", "program": "The DFT code and BoltzTraP2 26.3.1", "known_error": "We have no test on magnets, whose masses depend strongly on the functional and the U."}, "notes": ["A carrier's mass is the harmonic mean over directions.", "The distance to the next band is the least at one k-point, among the states within 0.1 eV of the edge.", "The moments are held in their order, which a real crystal may have lost at 300 K. Another order, even of nearly the same energy, can halve or double a heavy mass.", "Values are capped at 50 mₑ. A heavier mass is only rough, and the interpolation's noise can make it far too light.", "These masses can depend strongly on the U, and with the same U two codes differed by a quarter in one of our tests. Real carriers in such a crystal may hop as small polarons, which are left out.", "The remaining notes are on the crystal's structure and ground state.", "In our tests on oxides of divalent Mn or Ni, the gap in r²SCAN with a U was mostly too narrow, by up to 1.8 eV.", "r²SCAN+U can choose the wrong magnetic order, or give one to a crystal that really has none."], "structure": {"cell": {"a": 5.846, "b": 6.02, "c": 8.288}, "sites": [["Ni", "4c", 0.25, 0.25, 0.25], ["Sc", "4a", 0, 0, 0], ["Al", "4e", 0, 0.25, 0.626], ["O", "8h", 0, 0.0015, 0.7474], ["O", "8i", 0.2487, 0.25, 0.999]], "relaxed_in": "r²SCAN+U (U = 2.4 eV on Ni)", "starting_structure": "a calculated one from the Alexandria database"}, "values": {"electron_mass_mₑ": 1.7, "electron_masses_by_direction_mₑ": {"along b": 1.0, "along a": 1.4, "along c": 30}, "electron_density_of_states_mass_mₑ": 3.1, "effective_density_of_conduction_states_at_300_K_per_cm3": 1.4e+20, "distance_to_the_next_conduction_band_of_its_spin_eV": 0.0, "hole_mass_mₑ": 1.9, "hole_masses_by_direction_mₑ": {"along a": 0.75, "along b": 4.6, "along c": "over 50"}, "hole_density_of_states_mass_mₑ": 4.2, "effective_density_of_valence_states_at_300_K_per_cm3": 2.2e+20, "distance_to_the_next_valence_band_of_its_spin_eV": 0.29}, "ground_state": {"method": "r²SCAN+U", "program": "dft", "energy_above_hull_meV_per_atom": 55, "magnetic_order": "antiferromagnetic"}, "notes_on_the_results": {"notes": ["Holes: 0.75 mₑ along a, 4.56 along b and 9800 along c, with a harmonic mean of 1.92. Their density-of-states mass, with all bands and valleys, is 4.23 mₑ. At the edge's own wavevector, the next band of its spin lies 0.36 eV lower. Among the states within 0.1 eV of the edge, that vertical distance falls to about 0.29 eV.", "The magnetic cell is twice as large as the crystal's primitive cell. That folds the bands, so the next band can be the same one, brought from another wavevector."]}, "run_times": {"this_property": ["r²SCAN+U single point with band energies, 5 runs (28 atoms, 144 k-points, spin-polarised): from 25 s (bands at 45 k-points) to 73 s (bands at 320 k-points) on 16 vCPUs (AMD EPYC), summing to 4.3 min.", "BoltzTraP2, band interpolation and Boltzmann transport (28 atoms, 18 bands, 525 irreducible k-points): 7 s on 4 vCPUs (Intel Xeon).", "Together these used 69 vCPU-minutes."]}}